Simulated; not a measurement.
{"formula": "Mn2Ru", "space_group": "Fd-3m", "property": "Mössbauer parameters", "of": {"nucleus": "99Ru"}, "method": {"name": "r²SCAN", "program": "dft", "known_error": "In our tests its isomer shifts missed 11 measured ones by 0.06 mm/s on average, of a range of 1.9."}, "notes": ["The parameters are for atoms at rest. Velocities are for the γ ray of 89.4 keV. The coupling is eQVzz, for the excited level's tabulated quadrupole moment Q of +231 mb (Stone, IAEA, INDC(NDS)-0833, 2021).", "The hyperfine field rests on the calculated magnetic order, leaves out its orbital and dipolar parts, which can be as large, and isn't given as a value. In our tests on two oxides, with parallel spins, it was 0.9 and 2.9 times the measured one.", "The isomer shift is against Ru metal, from the density at the nucleus by a straight line that is fitted to the measured shifts of 11 sites. Four of those are complex ions, which we calculated in salts of our own choice. We haven't compared this nucleus's calculated couplings with measured ones.", "The gradients are those of the magnetic state, whose order, uneven filling of the orbitals or slight distortion can give a site a gradient or an asymmetry that the structure's symmetry forbids.", "The remaining notes are on the crystal's structure and ground state.", "r²SCAN can give a metal moments that are too large, or that the real one lacks, and can choose the wrong order.", "r²SCAN's large moments on Mn made several metals' volumes over 5% too large in our tests."], "caution": "The crystal's structure or ground state is in some doubt; see the notes after the results.", "values": {"sites": {"Ru": {"isomer_shift_mm_per_s": -0.31, "quadrupole_coupling_mm_per_s": -0.11, "Vzz_1e21_V_per_m2": -1.45, "asymmetry": 0.48, "Vzz_axis": "along ⟨100⟩", "contact_hyperfine_field_T": null}}}, "structure": {"origin_choice": 2, "cell": {"a": 6.821}, "sites": [["Mn", "16c", 0, 0, 0], ["Ru", "8b", 0.375, 0.375, 0.375]], "relaxed_in": "r²SCAN", "starting_structure": "a calculated one from the Open Quantum Materials Database"}, "ground_state": {"method": "r²SCAN", "program": "dft", "energy_above_hull_meV_per_atom": 294, "magnetic_order": "antiferromagnetic"}, "notes_on_the_results": {"notes": ["At Ru the calculation gives a contact hyperfine field of zero.", "By Löwdin's projections, Ru's d orbitals hold 7.44 electrons, and dxy + dx²−y² − (dxz + dyz)/2 − dz² is −0.04, with z along the axis of Vzz. These counts move charge from anions to cations, so they compare only between sites with like neighbours, and to about 0.03 electron. A positive imbalance makes Vzz more positive, but uneven p orbitals, which aren't counted, often outweigh it.", "The structure's symmetry would allow no gradient at Ru, but the magnetic order, or a distortion too slight to be shown, breaks that symmetry.", "The remaining notes are on the crystal's structure and ground state.", "Another structure of this formula, one from OQMD in space group P6_3/mmc, lies 72 meV per atom below the crystal.", "In its magnetic order, a distortion strains the crystal by up to 0.6% and shifts atoms by up to 0.06 Å, which is averaged out in the structure that is given."]}, "run_times": {"this_property": ["r²SCAN single point with electric field gradients, 2 runs (12 atoms, spin-polarised): 18 s (500 k-points) and 42 s (1,210 k-points) on 16 vCPUs (AMD EPYC).", "r²SCAN single point (12 atoms, 500 k-points, spin-polarised): 25 s on 16 vCPUs (AMD EPYC).", "Together these used 23 vCPU-minutes."]}}